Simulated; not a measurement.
{"film": "amorphous In–Ga–Zn oxide (In:Ga:Zn = 1:4:1)", "defect": "one H in an oxygen vacancy", "method": "Plane-wave PAW DFT in VASP 6.6.1, with the potentials In_d, Ga_d_GW, Zn, O and H, at 450 eV, in a periodic amorphous cell of about 72 metal atoms, made self-consistent at the one k-point (¼, ¼, ¼). Each run begins with a rough one in PBEsol, which in a charged cell gives a BRMIX warning, as it starts from neutral atoms. Every run is a single point at a structure that r²SCAN relaxed in our DFT code, in a cell that a learned potential had quenched. A defect's structure is a minimum from a search about one site. It needn't be the lowest there, nor its charge the stable one. The cell has one defect for about 100 O, and a uniform background cancels any charge. Its O are matched to the perfect film's by the least movement, which also names any vacant site, and a distance from the defect is from the nearest of that site and its H. r²SCAN and LAK are meta-GGAs, and HSE06 is a screened hybrid. A quadrupole coupling, as NMR sees it, is C_Q = eQV_zz/h, where V_zz is the largest principal value in size of the electric field gradient at the nucleus, with the atoms at rest and no spin. η is that tensor's asymmetry, from 0 to 1, and near 1 the sign of C_Q means little. Q is 2.85783 for ²H, −25.58 for ¹⁷O, 772 for ¹¹⁵In, 107 for ⁷¹Ga and 122 for ⁶⁷Zn, in mb (Pyykkö, Mol. Phys. 116, 1328, 2018), the last good to 8%. The cores are frozen, so their polarisation is left out. The atoms described are any H, any hydroxyl's O, the nearest metal to any H on metal and, where electrons are trapped, the nearby metal or pair of metals whose spheres gain most s electrons in r²SCAN. Beside an H, those must also match the metals that hold the electrons in our DFT code. If that leaves no O or no metal, the most changed one is added, which is that within 4 Å whose 1s level the defect moves most, up or down. In, Ga and Zn count as bonded to O within 2.65, 2.35 and 2.5 Å, and to H within 2.45, 2.2 and 2.25, and H to O within 1.3.", "film's_making": "The film is modelled by 8 cubic, periodic and stoichiometric cells of 174 atoms, with no surface and no hydrogen of their own. A learned potential cooled each from a melt, at 10 K/ps from 1,900 to 700 K, at no pressure. r²SCAN relaxed the cells to zero pressure, though a cube keeps a shear stress of about 1 GPa, and aged them: it put a vacancy (neutral, and +2) or a proton at each O, or a hydride beside each metal atom, relaxed, undid that and relaxed again, and kept any form that was over 0.04 eV lower with no O–O or metal–metal bond. A wider search can still find lower ones. A sputtered or ALD film isn't made so, and its structure may differ.", "known_errors": "Against PySCF's r²SCAN with all electrons in 11 small molecules, the gradients at In, Ga and Zn were on average 10 to 12% too small with the usual potentials, and 2 to 4% with semicore ones, which free the next s and p shells. With either they were about 4% too small at O, and 3% too large at H. In four cells of amorphous InGaZnO₄, semicore potentials raised In's by 10%, Ga's by 9% and Zn's by 4%. No value here is corrected for that. In five defects' cells with the usual potentials, a cutoff of 600 eV or four k-points moved an element's in r²SCAN by under 1% on average. No larger cell was tried, and no second code has repeated a film.", "lab_check": "Against seven measured couplings of Zn, Ga and O in crystalline oxides and hydroxides, r²SCAN's median miss was 20%, which misses our bar of 15%, LAK's 20% and HSE06's 18%. r²SCAN's were 20 to 26% too small at three Ga, 43% at the one Zn, and up to 17% too large at three O. With semicore potentials, which we tried afterwards, its median miss was 18%. We found none at In or H, or in a film.", "series": "Quadrupole couplings: single H atoms in oxygen vacancies in amorphous In–Ga–Zn oxide (In:Ga:Zn = 1:4:1)", "cell": {"name": "cell 7, site 89", "atoms_with_no_defect": "In12 Ga48 Zn12 O102", "side_Å": 12.89, "film's_density_g/cm³": 5.53}, "charge": "+1", "hydrogen_is": "H on metal", "metals_about_the_vacant_site_in_the_perfect_film": "Ga2", "atoms_within_4_Å_of_the_defect_or_described_below,_by_their_numbers_in_this_cell,_xyz_in_Å": "the vacant site: 0.13 -0.17 -0.08; H 173: 0.00 0.00 0.00; Ga 30: -0.87 1.04 0.86; Ga 25: 0.25 -2.23 1.23; O 131: 1.88 -1.22 1.60; O 96: -2.66 0.24 0.22; O 105: 0.69 1.73 1.94; Zn 61: 0.73 -2.07 -1.96; O 149: -1.56 -2.36 0.57; Ga 57: 1.50 1.17 -2.29; O 135: 0.75 -0.39 -2.95; O 110: -1.41 2.67 0.07; Zn 70: -2.50 -1.15 -1.25; O 86: 0.70 -3.20 -0.38; Ga 54: 3.20 -0.42 0.49; O 117: 3.06 -0.28 -1.30; O 103: -1.67 0.82 2.60; O 146: -2.25 0.42 -2.50; O 91: -1.31 -2.49 -2.15; O 142: 2.15 2.43 -1.15; In 2: 1.98 2.92 0.79; O 75: -0.58 -2.07 2.93; O 112: -0.02 2.18 -3.05; O 80: 3.30 1.22 1.43; In 7: -3.10 1.91 -1.03; Ga 31: -1.20 -3.73 -0.73; Ga 51: -1.01 -0.50 3.73; Ga 33: -0.95 0.73 -3.75; In 3: 2.22 0.70 3.17", "nuclei": [{"nucleus": "²H of atom 173", "is": "an H on metal", "neighbours_(and_how_many_O_each_metal_has)": "Ga at 1.60 Å (4 O); nearest O at 2.68 and 2.69 Å", "C_Q_MHz": {"r²SCAN": 0.066, "LAK": 0.068, "HSE06": 0.067}, "η": {"r²SCAN": 0.07, "LAK": 0.07, "HSE06": 0.08}}, {"nucleus": "¹⁷O of atom 131", "is": "the most changed O within 4 Å", "neighbours_(and_how_many_O_each_metal_has)": "Ga at 1.91 Å (4 O), Ga at 1.94 Å (5 O), Ga at 2.04 Å (5 O), In at 2.51 Å (6 O)", "from_the_defect_Å": 2.64, "in_the_perfect_film": "Ga at 1.88 Å (4 O), Ga at 1.96 Å (5 O), Ga at 2.01 Å (5 O), In at 2.45 Å (6 O)", "moved_from_there_Å": 0.1, "in_the_perfect_film_in_r²SCAN": {"C_Q_MHz": -3.33, "η": 0.86}, "C_Q_MHz": {"r²SCAN": 3.88, "LAK": 3.73, "HSE06": 3.98}, "η": {"r²SCAN": 0.78, "LAK": 0.77, "HSE06": 0.79}}, {"nucleus": "⁷¹Ga of atom 30", "is": "the nearest metal to an H on metal", "neighbours": "O at 1.89, 1.93, 2.02 and 2.06 Å; H at 1.60 Å; nearest metal In at 3.05 Å", "from_the_defect_Å": 1.6, "in_the_perfect_film": "O at 1.85, 1.88, 1.95, 2.03 and 2.06 Å; nearest metal Ga at 3.00 Å", "moved_from_there_Å": 0.03, "in_the_perfect_film_in_r²SCAN": {"C_Q_MHz": -15.5, "η": 0.49}, "C_Q_MHz": {"r²SCAN": -19.2, "LAK": -19.2, "HSE06": -19.6}, "η": {"r²SCAN": 0.36, "LAK": 0.37, "HSE06": 0.38}}], "other_atoms_within_4_Å": {"columns": "the atom (and its neighbours), its distance from the defect in Å, C_Q in MHz in the perfect film in r²SCAN, the same here in r²SCAN, LAK and HSE06, and η here in r²SCAN", "rows": ["Ga 25 (5 O) 2.44 7.9 29.4 29.8 30.3 0.16", "O 96 (InGa2Zn) 2.68 -2.70 -2.57 -2.44 -2.66 0.22", "O 105 (In3Ga) 2.69 2.40 2.41 2.27 2.52 0.43", "Zn 61 (4 O) 2.73 -22.4 -22.4 -22.6 -23.5 0.67", "O 149 (Ga3Zn) 2.84 -1.49 2.35 2.29 2.39 0.52", "Ga 57 (5 O) 2.92 -31.9 -28.7 -29.0 -30.0 0.84", "O 135 (Ga3Zn) 2.94 -3.04 -2.85 -2.76 -2.97 0.85", "O 110 (InGa2) 3.01 5.38 5.39 5.03 5.61 0.52", "Zn 70 (5 O) 3.02 -8.8 -12.2 -12.6 -12.4 0.98", "O 86 (Ga3Zn) 3.09 1.16 1.15 1.09 1.14 0.91", "Ga 54 (4 O) 3.13 -24.1 -22.8 -22.9 -23.8 0.21", "O 117 (Ga3) 3.17 5.36 5.44 -5.20 5.61 0.99", "O 103 (InGa3, was InGa2) 3.20 -2.63 -2.62 -2.52 -2.68 0.76", "O 146 (In2GaZn) 3.39 -3.28 -3.23 -3.06 -3.36 0.74", "O 91 (InGaZn2) 3.43 -1.95 -1.97 -1.82 -2.06 0.72", "O 142 (InGaZn) 3.44 5.73 5.90 5.50 6.09 0.49", "In 2 (5 O) 3.61 138 137 135 144 0.70", "O 75 (Ga3) 3.63 3.93 3.54 3.30 3.68 0.55", "O 112 (Ga3) 3.75 5.09 5.07 4.72 5.31 0.79", "O 80 (In2GaZn) 3.78 -2.32 -2.46 -2.47 -2.45 0.59", "In 7 (6 O) 3.79 108 99 98 104 0.67", "Ga 31 (5 O) 3.85 16.7 15.1 15.2 15.5 0.65", "Ga 51 (4 O) 3.89 9.4 9.5 9.5 9.6 0.70", "Ga 33 (5 O) 3.92 21.5 20.2 20.5 20.8 0.93", "In 3 (6 O) 3.94 250 258 257 269 0.82"]}, "run_times": ["r²SCAN ground state, with core levels and field gradients, in VASP, 2 runs (174 atoms): 591 to 881 s each on 16 vCPUs (AMD EPYC, Intel Xeon).", "LAK ground state, with core levels and field gradients, in VASP (174 atoms): 911 s on 16 vCPUs (AMD EPYC).", "HSE06 ground state, with core levels and field gradients, in VASP (174 atoms): 3,369 s on 16 vCPUs (Intel Xeon)."]}